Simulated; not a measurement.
{"formula": "Sr3Ca2Bi4", "space_group": "P2_1/c", "property": "refractive index and optical absorption", "method": {"name": "r²SCAN+rVV10 by independent particles, moved to HSE06's gap, without excitons, local fields, phonons or spin–orbit coupling", "program": "dft", "known_error": "In our tests on 54 crystals with direct gaps over 1.2 eV, it missed the refractive index measured below the gap by 3% on average, while Abbe numbers were about a quarter too high, and absorption near the edge was often only half the measured."}, "notes": ["If p, d or f levels of Bi form a band edge, spin–orbit coupling mixes them, which can brighten a weak or forbidden transition, though not one that parity forbids, and can shrink the spread between polarisations.", "Coordinates of k are in the reciprocal axes of the conventional cell.", "The remaining notes are on the crystal's structure and ground state.", "The ground state's two gaps alone don't show whether spin–orbit coupling has inverted the bands.", "Without spin–orbit coupling, the gap in r²SCAN+rVV10 of a compound of Pb, Bi or Po can be far wider than the real one, as it is in PbTe and Bi₂Te₃."], "caution": "Some of these results are doubtful; see the notes after them.", "structure": {"cell": {"a": 9.176, "b": 8.692, "c": 8.51, "beta": 112.67}, "sites": [["Sr", "2a", 0, 0, 0], ["Sr", "4e", 0.3253, 0.1899, 0.4507], ["Ca", "4e", 0.2774, 0.6481, 0.2765], ["Bi", "4e", 0.0093, 0.1283, 0.6248], ["Bi", "4e", 0.407, 0.5456, 0.6783]], "relaxed_in": "r²SCAN+rVV10", "starting_structure": "a guess, made by putting other elements into another crystal's structure, and relaxing or resizing it with learned potentials"}, "values": {"refractive_index_at_long_wavelengths": 3.59, "electronic_permittivity": 12.9, "refractive_index_at_589_nm": 4.2, "refractive_index_at_589_nm_by_polarisation": {"perpendicular to the bc plane": 4.05, "along c": 4.22, "along b": 4.35}, "birefringence_at_long_wavelengths": 0.345, "birefringence_at_589_nm": 0.292, "abbe_number": null, "onset_of_direct_absorption_at_1_per_μm_eV": 0.58, "onset_above_band_gap_eV": 0.25, "onset_of_direct_absorption_at_10_per_μm_eV": 1.92, "direct_absorption_at_589_nm_per_μm": 15, "efficiency_of_an_ideal_solar_cell_0.5_μm_thick_by_direct_absorption_percent": 5.7}, "ground_state": {"method": "r²SCAN+rVV10", "program": "dft", "energy_above_hull_meV_per_atom": 5, "magnetic_order": "none"}, "notes_on_the_results": {"notes": ["Every transition is moved up by 0.20 eV, which makes the least direct gap 0.48 eV, as in HSE06. The band gap in HSE06 is 0.32 eV, and without phonons nothing is absorbed between the two.", "The transition across r²SCAN+rVV10's least direct gap, at a point near k = (0.02, 0, −0.41), is weak: its Kane energy 2|p|²/m is 0.04 eV, as a mean over polarisations. The first transition at that point whose mean Kane energy is 1 eV or more lies 1.53 eV higher.", "Some polarisation reaches 1 per μm at 0.51 eV, and at 0.60 eV all of them do, a spread of 0.09 eV. The first polarisation lies at 23° from c and the last at 53° from a, 82° apart.", "Up to 7 eV, the mean ε₂, smoothed by 0.1 eV, has peaks of 4.7 at 0.8 eV and 20 at 2.7 eV.", "Light of 589 nm lies above the direct gap, so the index there is the real part of a complex one, which we haven't tested and which can change fast with the wavelength. The mean index rises by 0.4009 from 656 to 486 nm, for an Abbe number of 8.0, which doesn't count, since the crystal absorbs at or near those wavelengths.", "Sunlight (AM1.5G) offers 68.6 mA/cm² above the band gap of 0.32 eV, of which a film 500 nm thick on a mirror, with no reflection at its front, absorbs 64.2 by direct transitions. With only the radiative loss of a perfect absorber with that gap, a film's efficiency would be 5.7%.", "Spin–orbit coupling, which is left out, narrows the least direct gap by 0.12 eV, and may move the onsets by as much. A solar cell's efficiency could be far from this one.", "Spin–orbit coupling may invert these bands, which would make this spectrum's edge false.", "The onsets share the error of HSE06's gap. In our tests on 27 semiconductors to which it gave under 1 eV, HSE06 missed the measured gap by 0.2 eV on average."]}, "run_times": {"this_property": ["HSE06 single point with band energies, 3 runs (18 atoms, 24 k-points): from 37 s (bands at 8 k-points) to 55 s (bands at 14 k-points) on 32 vCPUs (AMD EPYC), summing to 2.3 min.", "r²SCAN+rVV10 single point with independent-particle optics (18 atoms, 48 k-points, 24-point k-mesh for the optics, 267 bands, k·p interpolation between the k-points): 67 s on 16 vCPUs (AMD EPYC).", "r²SCAN+rVV10 single point with independent-particle optics (18 atoms, 48 k-points, 1 k-point for the optics, 75 empty bands): 27 s on 16 vCPUs (AMD EPYC).", "Together these used 99 vCPU-minutes."]}}